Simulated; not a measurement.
{"formula": "LaMgNi4", "space_group": "F-43m", "property": "surface energy and work function", "of": {"face": "(1 1 1)", "terminations": ["Ni, with La at 0.54 Å beneath it as cut", "Mg, with 3 Ni at 1.52 Å beneath it as cut"]}, "method": {"name": "r²SCAN on a slab", "program": "dft", "known_error": "In our r²SCAN tests on four faces of Fe and Ni, work functions were 0.25 to 1.0 eV too low, and Fe's mean surface energy matched measurement; other magnets' are untested."}, "notes": ["The slab was started in the crystal's magnetic order, and no other was tried at the face.", "The surface stress is rough: in our test on one face of a metal, it went from 0.8 to 1.9 N/m with the mesh and the thickness.", "The cut breaks 27.6 Mg–Ni (2.93 Å), 13.8 La–Mg (3.07 Å), 13.8 La–Ni (2.94 Å) and 13.8 Ni–Ni (2.46 Å) bonds per nm², for the two new faces together.", "The slab's two sides differ, so its energy and stress are their means, and any pair of numbers is in the order of the terminations.", "The slab is bare and stoichiometric. A learned potential (PET-OMat) chose its cut and starting positions, from which r²SCAN relaxed it, with its middle held. A reconstruction may have been missed, and no other thickness was tried."], "caution": "The crystal's structure or ground state is in some doubt; see the notes after the results.", "structure": {"cell": {"a": 7.08}, "sites": [["La", "4a", 0, 0, 0], ["Mg", "4c", 0.25, 0.25, 0.25], ["Ni", "16e", 0.6231, 0.6231, 0.6231]], "relaxed_in": "r²SCAN", "starting_structure": "a calculated one from the Materials Project", "slab": {"atoms": 18, "thickness_A": 12.3, "surface_cell": {"a": 5.01, "b": 5.01, "gamma": 120.0}}}, "values": {"mean_surface_energy_J_per_m2": 1.56, "work_function_eV": [3.33, 3.21], "mean_tensile_surface_stress_averaged_over_directions_N_per_m": 2.5, "outer_atoms_move_out_from_slab_middle_A": [{"Ni": -0.28}, {"Mg": -0.15}]}, "ground_state": {"method": "r²SCAN", "program": "dft", "energy_above_hull_meV_per_atom": 0, "magnetic_order": "ferromagnetic", "kind_of_order_is_decided_in_this_method": false}, "notes_on_the_results": {"notes": ["Another cut of this face gives 1.5 J/m², as the mean of its two sides.", "Another cut of this face gives 1.55 J/m², as the mean of its two sides.", "The remaining notes are on the crystal's structure and ground state.", "The magnetic order is undecided, since the lowest states are too close to rank with confidence. DFT often gives a metal weak moments that the real one lacks, so this one's may not be real."]}, "run_times": {"this_property": ["The learned potential PET-OMat, first guess at the structure, which DFT may not use (6 atoms): 12 s on 4 vCPUs (AMD EPYC).", "The learned potential PET-OMat, screening and relaxations of candidate slabs, 3 runs (at most 96 atoms): from 58 s (1 face) to 3.4 min (7 faces) on 16 vCPUs, summing to 5.7 min.", "r²SCAN relaxation in a fixed cell, 8 runs (spin-polarised, cell with vacuum): from 71 s (18 atoms, 64 k-points, 4 steps) to 6.2 min (30 atoms, 48 k-points, 8 steps) on 16 vCPUs (AMD EPYC), summing to 28 min.", "r²SCAN single point, 11 runs (spin-polarised): from 46 s (18 atoms, 121 k-points, cell with vacuum) to 8.5 min (36 atoms, 77 k-points, cell with vacuum) on 16 vCPUs (AMD EPYC), summing to 36 min.", "r²SCAN single point (6 atoms, 1,936 k-points, spin-polarised): 3.5 min on 4 vCPUs (AMD EPYC).", "Together these used 19 vCPU-hours.", "These runs were for 8 cuts of its faces together."]}}